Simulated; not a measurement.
{"formula": "SrSn2", "space_group": "Fd-3m", "property": "orbital make-up of the electronic states", "method": {"name": "r²SCAN, with Löwdin's projections of the states", "program": "our DFT code", "known_error": "In our tests on 61 crystals, our DFT code and VASP agreed within 0.05 eV on a centre and 1 point on a share nine times in ten, but another choice of orbitals often changes a share by 10 to 60% of itself, and typically moves a centre by 0.1 eV, or by 0.3 for an early metal's d and 0.7 for a metal's p."}, "notes": ["Our DFT code projects the states on free atoms' orbitals, made orthogonal by Löwdin's method, and our own script averages over energy, so counts and shares are approximate.", "A shell's centre is the mean energy of the middle 80% of its filled states, over all its element's atoms, and its marks are the means around their 10% and 90% points. Its count includes its share of the bonds, so a formally empty shell has one too.", "Energies are from the Fermi level, and states are counted down to −17 eV. A shell may have gaps between its marks, so its centre is a mean and needn't be a level. Weight in a distant band can pull a mark far out, and the centre too.", "Densities of states are of both spins, and are converged to about 5%, except beside narrow peaks and in dips. Those at the Fermi level are averaged over about 0.1 eV, so beside a steep edge they take in its tail.", "The rest of the states lies in shells that aren't named, such as most elements' outer s, or in no orbital, as between the atoms. Most metals' empty p shells aren't projected on, so their neighbours' counts and shares take in part of that weight.", "The empty d shell of Sr is projected on for the shares, and not for the counts.", "The d shell of Sr is wide enough to take in part of the neighbours' states, so its weight at the Fermi level can be too high.", "These states are calculated without spin–orbit coupling, which would split Sn 5p."], "caution": "Some of these results are doubtful; see the notes after them.", "structure": {"origin_choice": 2, "cell": {"a": 8.995}, "sites": [["Sr", "8a", 0.125, 0.125, 0.125], ["Sn", "16d", 0.5, 0.5, 0.5]], "relaxed_in": "r²SCAN", "starting_structure": "a calculated one from the Alexandria database"}, "values": {"filled_shells": {"Sn 5s": {"electrons_per_atom": 1.6, "centre_eV": -6.94, "lower_mark_eV": -10.0, "upper_mark_eV": -1.8}, "Sn 5p": {"electrons_per_atom": 2.9, "centre_eV": -2.9, "lower_mark_eV": -7.5, "upper_mark_eV": -0.7}}, "states_at_the_fermi_level_per_eV_per_atom": 0.3, "mean_states_per_eV_per_atom_in_ranges_from_the_fermi_level": {"−1.5 to 0 eV": 0.43, "−0.3 to 0 eV": 0.26, "0 to 0.3 eV": 0.23, "0 to 1.5 eV": 0.52}, "shares_at_the_fermi_level_percent": {"Sn 5p": 57, "Sr 4d": 19, "Sn 5s": 18, "the rest": 6}, "states_at_the_fermi_level_per_eV_per_atom_of_its_element": {"Sr 4d": 0.17, "Sn 5s": 0.079, "Sn 5p": 0.26}}, "ground_state": {"method": "r²SCAN", "program": "our DFT code", "energy_above_hull_meV_per_atom": 143, "magnetic_order": "none"}, "notes_on_the_results": {"notes": ["Averaged over about 0.1 eV, the curve that gives the ranges' means has 0.046 at its own Fermi level, so the figures at the Fermi level depend much on how the states are smeared and sampled.", "Within 1.5 eV of the Fermi level the density of states, per eV and atom and averaged over about 0.1 eV, is highest (0.86) at the upper end of that range. Within 1.5 eV of the Fermi level it is lowest (0.046) at the Fermi level.", "The remaining notes are on the crystal's structure and ground state.", "The crystal lies 143 meV per atom above another structure of this formula, one built by analogy with a form of CaGe₂, in space group P6_3mc."]}, "run_times": {"this_property": ["Our DFT code, r²SCAN single point with density of states, 4 runs (6 atoms, 13×13×13 k-mesh for the density of states): from 33 s (7×7×7 k-mesh) to 40 s (11×11×11 k-mesh) on 4 vCPUs (Intel Xeon), summing to 2.4 min.", "Of these, the runs added for the analysis of the shells (methods run: r²SCAN) used 4.8 vCPU-minutes.", "Of these, the runs added for the analysis of the Fermi level (methods run: r²SCAN) used 4.9 vCPU-minutes.", "A calculation may also rest on runs that weren't added for it."]}}